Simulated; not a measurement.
{"material": "Sc₂Pt on InAs(001)", "family": "metallic compounds on III–V and II–VI semiconductors", "design": {"semiconductor": "InAs", "face": "(001)", "contact": "Sc2Pt"}, "name": "Sc₂Pt on InAs(001)", "semiconductor": "InAs", "semiconductor_face": "(001)", "contact": "Sc2Pt", "contact_structure": "relaxed from COD 2106085", "contact_space_group": "Pnma", "spin": "none, so any magnetic order is left out", "terminating_element": null, "segregated_element": null, "method": "Periodic cells of alternating semiconductor and contact, each with two interfaces and its own orientation of the contact, which takes the strain. The learned potential PET-MAD chose each cell's endings and arrangement. Our DFT code then relaxed all but the semiconductor's middle in r²SCAN (PAW, 480 eV). A barrier joins r²SCAN's Fermi level to the bulk's HSE06 band edges through the electrostatic potential in that middle, with spin–orbit coupling in the valence edge. It and the interface energy are means of the cell's two interfaces. The interface energy is against the bulk semiconductor and the strained contact, whose strain energy is the learned potential's, at the chemical potentials given, and against the pure element for any added atoms. A relaxation has settled once its forces are under 0.12 eV/Å and the next step promises under 0.03 eV, or once they are under 0.35 eV/Å and two steps have gained under 0.03 eV.", "check_against_measurements": {"summary": "This method failed its comparison with measurements on such contacts. Against 47 published barriers of cleanly laid contacts on III–V crystals, nearly all pure metals and two on an antimony-covered face, it was 0.30 eV off (root mean square), and 0.19 eV too low on average. The difference between two contacts on one crystal was 0.22 eV off, which is worse than the 0.17 eV of predicting none, though the difference between two semiconductors under one metal did beat that. These compounds, the ordered alloys and interface energies are unchecked. So these values are this method's, and aren't known to be a real contact's.", "properties": {}}, "notes": ["arsenic's chemical potential is against its layers as r²SCAN relaxed them, which lie much further apart than in grey arsenic", "every interface is clean and at 0 K; the search lets the outer 3 to 4 Å of each crystal mix, which for a reactive metal can take up most or all of the contact, as that may be only 11 Å thick", "the search is short and can miss the lowest arrangement, and the barriers have no image lowering or band bending", "the k-mesh is shifted to leave out the zone's centre, so states at a band's very edge aren't sampled; a negative barrier means that the Fermi level lies in the band, and its size is rough", "VASP supplied the band edges' small steps from the k-mesh to the true extrema, and the spin–orbit shift"], "caution": "Some of these results are doubtful; see the notes after them.", "electron_barrier_eV": -0.55, "hole_barrier_eV": 0.8, "hse06_band_gap_eV": 0.25, "interface_energy_J_per_m2": -0.66, "values_are": "means over the cells", "cells_without_a_result": 0, "barrier_standard_error_eV": 0.13, "barrier_standard_error_is": "from these cells' scatter", "chemical_potentials_against_the_elements_eV": {"In": -0.39, "As": -0.39, "Sc": -0.81, "Pt": -1.61}, "cells": [{"contact_face": "(100)", "contact_strains_percent": [5.1, -3.9], "area_angstrom2": 74.6, "formula": "As38In32Pt16Sc39", "electron_barrier_eV": -0.68, "hole_barrier_eV": 0.93, "interface_energy_J_per_m2": -0.7, "rough_electron_barriers_at_the_semiconductors_upper_and_lower_faces_from_the_field_in_its_middle_eV": [-0.9, -0.46], "k_mesh": [4, 4, 1], "largest_force_eV_per_angstrom": 0.084, "relaxation_settled": true, "thickest_mixed_layer_angstrom": 3.1, "contact_atoms": 55, "contact_atoms_over_3.6_angstrom_from_the_semiconductors": 29, "structure_from_the_learned_potential": {"lattice_angstrom": [[8.638, 0.0, 0.0], [0.0, 8.638, 0.0], [1.42, 0.863, 41.341]], "species": ["Sc", "Sc", "Pt", "Pt", "Pt", "Pt", "As", "Sc", "Sc", "Sc", "As", "Sc", "As", "Sc", "As", "As", "In", "Sc", "In", "Sc", "In", "In", "As", "As", "As", "As", "In", "In", "In", "In", "As", "As", "As", "As", "In", "In", "In", "In", "As", "As", "As", "As", "In", "In", "In", "In", "As", "As", "As", "As", "In", "In", "In", "In", "As", "As", "As", "As", "In", "In", "In", "In", "As", "As", "As", "As", "In", "In", "In", "In", "As", "As", "As", "As", "In", "In", "In", "Sc", "In", "As", "As", "As", "Sc", "Sc", "Sc", "As", "Sc", "Sc", "As", "Sc", "Sc", "Pt", "Pt", "Pt", "Pt", "Sc", "Sc", "Sc", "Sc", "Sc", "Sc", "Sc", "Sc", "Pt", "Pt", "Pt", "Pt", "Sc", "Sc", "Sc", "Sc", "Sc", "Sc", "Sc", "Sc", "Pt", "Pt", "Pt", "Pt", "Sc", "Sc", "Sc", "Sc", "Sc", "Sc"], "cartesian_positions_angstrom": [[7.909, 8.457, -16.967], [7.75, 3.972, -16.86], [1.99, 4.208, -16.446], [1.952, 8.611, -16.514], [6.013, 1.894, -16.422], [6.2, 6.214, -16.24], [3.895, 1.069, -14.746], [4.907, 3.964, -14.676], [3.073, 7.032, -14.531], [1.301, 2.03, -14.421], [0.462, 8.114, -14.403], [6.439, 0.192, -14.317], [7.36, 2.938, -14.213], [8.208, 5.634, -14.171], [2.238, 4.537, -14.0], [5.55, 6.418, -13.534], [3.766, 2.919, -12.131], [4.026, 8.576, -11.815], [1.749, 6.366, -11.708], [6.796, 2.42, -11.628], [7.285, 6.404, -11.334], [1.157, 1.96, -11.282], [6.401, 0.107, -10.234], [2.172, 4.278, -10.018], [2.138, 8.471, -9.898], [6.504, 4.333, -9.892], [4.295, 4.354, -8.427], [8.539, -0.02, -8.404], [0.038, 4.283, -8.399], [4.352, 8.647, -8.358], [4.326, 6.481, -6.874], [4.327, 2.192, -6.898], [-0.011, 6.457, -6.891], [-0.002, 2.132, -6.89], [6.478, 2.16, -5.344], [6.478, 6.478, -5.344], [2.16, 2.16, -5.344], [2.16, 6.478, -5.344], [6.478, 4.319, -3.818], [6.478, 0.0, -3.818], [2.16, 4.319, -3.818], [2.16, 0.0, -3.818], [0.0, 0.0, -2.29], [0.0, 4.319, -2.29], [4.319, 0.0, -2.29], [4.319, 4.319, -2.29], [0.0, 2.16, -0.764], [0.0, 6.478, -0.764], [4.319, 2.16, -0.764], [4.319, 6.478, -0.764], [2.16, 6.478, 0.764], [2.16, 2.16, 0.764], [6.478, 6.478, 0.764], [6.478, 2.16, 0.764], [2.16, 0.0, 2.29], [2.16, 4.319, 2.29], [6.478, 0.0, 2.29], [6.478, 4.319, 2.29], [4.319, 4.319, 3.818], [4.319, 0.0, 3.818], [0.0, 4.319, 3.818], [0.0, 0.0, 3.818], [4.319, 6.478, 5.344], [4.319, 2.16, 5.344], [0.0, 6.478, 5.344], [0.0, 2.16, 5.344], [6.472, 2.133, 6.785], [6.494, 6.363, 6.808], [2.157, 2.159, 6.902], [2.145, 6.522, 6.871], [6.652, 8.582, 8.32], [2.212, 4.363, 8.417], [2.042, 0.016, 8.494], [6.518, 4.227, 8.63], [4.366, 8.242, 9.602], [4.286, 5.256, 9.82], [0.149, 5.045, 9.932], [6.98, 1.856, 10.134], [0.202, 8.051, 10.474], [5.126, 1.171, 11.902], [8.347, 3.114, 12.118], [3.346, 4.634, 12.318], [4.343, 7.122, 12.433], [0.788, 5.666, 12.92], [5.893, 3.741, 13.025], [1.822, 8.26, 13.085], [7.668, 0.443, 13.093], [1.981, 2.49, 13.26], [6.828, 6.418, 13.292], [4.171, 0.795, 14.444], [3.77, 5.024, 14.979], [1.216, 0.77, 15.356], [5.367, 7.227, 15.238], [1.25, 4.864, 15.441], [5.37, 2.906, 15.558], [8.346, 7.128, 15.652], [8.162, 2.854, 15.661], [2.944, 7.43, 16.744], [2.809, 2.623, 16.76], [6.056, 0.566, 16.978], [6.125, 5.154, 16.993], [0.689, 0.706, 17.944], [0.838, 5.035, 17.992], [3.577, 0.688, 18.582], [3.612, 5.058, 18.313], [7.794, 7.165, 18.455], [7.824, 2.88, 18.493], [5.034, 7.169, 19.199], [5.058, 2.884, 19.049], [1.553, 7.239, 20.126], [1.534, 2.806, 20.116], [7.11, 0.685, 20.223], [7.189, 5.026, 20.214], [3.71, 0.719, 21.296], [3.635, 5.047, 21.055], [0.805, 0.673, 21.675], [0.852, 5.0, 21.703], [5.199, 7.174, 21.825], [5.242, 2.937, 21.696], [7.96, 7.151, 22.477], [7.908, 2.834, 22.368], [2.88, 7.158, 23.433], [3.007, 2.987, 23.334], [5.869, 0.742, 23.83], [5.766, 5.099, 23.534]]}, "structure_relaxed_in_r2scan": {"lattice_angstrom": [[8.638, 0.0, 0.0], [0.0, 8.638, 0.0], [1.457, 0.854, 41.295]], "species": ["Sc", "Sc", "Pt", "Pt", "Pt", "Pt", "As", "Sc", "Sc", "Sc", "As", "Sc", "As", "Sc", "As", "As", "In", "Sc", "In", "Sc", "In", "In", "As", "As", "As", "As", "In", "In", "In", "In", "As", "As", "As", "As", "In", "In", "In", "In", "As", "As", "As", "As", "In", "In", "In", "In", "As", "As", "As", "As", "In", "In", "In", "In", "As", "As", "As", "As", "In", "In", "In", "In", "As", "As", "As", "As", "In", "In", "In", "In", "As", "As", "As", "As", "In", "In", "In", "Sc", "In", "As", "As", "As", "Sc", "Sc", "Sc", "As", "Sc", "Sc", "As", "Sc", "Sc", "Pt", "Pt", "Pt", "Pt", "Sc", "Sc", "Sc", "Sc", "Sc", "Sc", "Sc", "Sc", "Pt", "Pt", "Pt", "Pt", "Sc", "Sc", "Sc", "Sc", "Sc", "Sc", "Sc", "Sc", "Pt", "Pt", "Pt", "Pt", "Sc", "Sc", "Sc", "Sc", "Sc", "Sc"], "cartesian_positions_angstrom": [[7.907, 8.47, -16.965], [7.713, 3.976, -16.896], [2.001, 4.257, -16.477], [1.93, 8.588, -16.539], [5.956, 1.905, -16.457], [6.137, 6.208, -16.262], [3.847, 1.086, -14.78], [4.893, 4.068, -14.755], [2.997, 7.052, -14.519], [1.257, 2.038, -14.367], [0.416, 8.142, -14.374], [6.377, 0.2, -14.35], [7.33, 2.955, -14.264], [8.158, 5.647, -14.223], [2.204, 4.545, -14.017], [5.505, 6.452, -13.469], [3.853, 2.822, -12.268], [4.121, 8.48, -11.815], [1.756, 6.4, -11.702], [6.829, 2.371, -11.704], [7.305, 6.417, -11.313], [1.25, 1.968, -11.298], [6.449, 0.107, -10.155], [2.13, 4.286, -10.005], [2.167, 8.506, -9.86], [6.497, 4.301, -9.913], [4.281, 4.366, -8.48], [8.561, -0.029, -8.389], [0.022, 4.289, -8.408], [4.371, 8.658, -8.358], [4.331, 6.476, -6.867], [4.328, 2.212, -6.885], [-0.012, 6.449, -6.855], [-0.001, 2.139, -6.862], [6.478, 2.16, -5.344], [6.478, 6.478, -5.344], [2.16, 2.16, -5.344], [2.16, 6.478, -5.344], [6.478, 4.319, -3.818], [6.478, 0.0, -3.818], [2.16, 4.319, -3.818], [2.16, 0.0, -3.818], [0.0, 0.0, -2.29], [0.0, 4.319, -2.29], [4.319, 0.0, -2.29], [4.319, 4.319, -2.29], [0.0, 2.16, -0.764], [0.0, 6.478, -0.764], [4.319, 2.16, -0.764], [4.319, 6.478, -0.764], [2.16, 6.478, 0.764], [2.16, 2.16, 0.764], [6.478, 6.478, 0.764], [6.478, 2.16, 0.764], [2.16, 0.0, 2.29], [2.16, 4.319, 2.29], [6.478, 0.0, 2.29], [6.478, 4.319, 2.29], [4.319, 4.319, 3.818], [4.319, 0.0, 3.818], [0.0, 4.319, 3.818], [0.0, 0.0, 3.818], [4.319, 6.478, 5.344], [4.319, 2.16, 5.344], [0.0, 6.478, 5.344], [0.0, 2.16, 5.344], [6.468, 2.14, 6.828], [6.496, 6.365, 6.855], [2.154, 2.154, 6.934], [2.142, 6.534, 6.903], [6.624, 8.59, 8.334], [2.188, 4.364, 8.42], [2.003, 0.022, 8.524], [6.513, 4.232, 8.623], [4.335, 8.232, 9.678], [4.272, 5.247, 9.845], [0.126, 5.022, 10.003], [6.949, 1.811, 10.194], [0.151, 8.006, 10.561], [5.072, 1.15, 11.955], [8.405, 3.072, 12.123], [3.365, 4.582, 12.31], [4.346, 7.097, 12.502], [0.828, 5.558, 13.083], [5.93, 3.706, 13.031], [1.818, 8.132, 13.105], [7.627, 0.429, 13.194], [2.126, 2.274, 13.002], [6.839, 6.373, 13.335], [4.214, 0.78, 14.54], [3.916, 4.958, 14.932], [1.304, 0.814, 15.314], [5.414, 7.232, 15.307], [1.433, 4.997, 15.619], [5.53, 2.892, 15.544], [8.379, 7.177, 15.726], [8.3, 2.944, 15.512], [2.909, 7.357, 16.717], [2.818, 2.674, 16.708], [6.097, 0.632, 16.993], [6.127, 5.11, 17.016], [0.623, 0.79, 17.877], [0.723, 5.028, 18.08], [3.389, 0.708, 18.619], [3.492, 5.04, 18.247], [7.696, 7.225, 18.384], [7.619, 2.919, 18.244], [4.952, 7.188, 19.083], [4.949, 2.892, 19.013], [1.509, 7.276, 20.062], [1.552, 2.824, 20.072], [7.091, 0.694, 20.232], [7.115, 5.032, 20.228], [3.736, 0.733, 21.285], [3.644, 5.066, 20.972], [0.879, 0.681, 21.656], [0.867, 5.01, 21.618], [5.33, 7.197, 21.688], [5.335, 2.94, 21.616], [8.033, 7.155, 22.448], [7.982, 2.829, 22.312], [2.941, 7.171, 23.328], [3.098, 3.002, 23.293], [5.895, 0.729, 23.736], [5.779, 5.127, 23.409]]}}, {"contact_face": "(001)", "contact_strains_percent": [-1.9, -3.9], "area_angstrom2": 111.9, "formula": "As55In48Pt36Sc79", "electron_barrier_eV": -0.42, "hole_barrier_eV": 0.67, "interface_energy_J_per_m2": -0.61, "rough_electron_barriers_at_the_semiconductors_upper_and_lower_faces_from_the_field_in_its_middle_eV": [-0.36, -0.48], "k_mesh": [4, 2, 1], "largest_force_eV_per_angstrom": 0.187, "relaxation_settled": true, "thickest_mixed_layer_angstrom": 3.4, "contact_atoms": 115, "contact_atoms_over_3.6_angstrom_from_the_semiconductors": 70, "structure_from_the_learned_potential": {"lattice_angstrom": [[8.638, 0.0, 0.0], [0.0, 12.957, 0.0], [-1.032, 2.533, 45.583]], "species": ["Sc", "Sc", "Sc", "Pt", "Pt", "Pt", "Sc", "Pt", "Sc", "Sc", "Sc", "Sc", "As", "As", "In", "Sc", "As", "As", "As", "As", "In", "Sc", "Sc", "Sc", "Sc", "Sc", "In", "In", "In", "As", "As", "In", "As", "As", "As", "As", "In", "In", "In", "In", "In", "In", "As", "As", "As", "As", "As", "As", "In", "In", "In", "In", "In", "In", "As", "As", "As", "As", "As", "As", "In", "In", "In", "In", "In", "In", "As", "As", "As", "As", "As", "As", "In", "In", "In", "In", "In", "In", "As", "As", "As", "As", "As", "As", "In", "In", "In", "In", "In", "In", "As", "As", "As", "As", "As", "As", "In", "In", "In", "In", "In", "In", "As", "As", "As", "As", "As", "As", "In", "In", "In", "In", "In", "Pt", "As", "As", "Sc", "Sc", "Sc", "In", "As", "Sc", "Sc", "Sc", "Sc", "Sc", "As", "Pt", "Sc", "Pt", "As", "As", "As", "Pt", "Sc", "Sc", "Sc", "Sc", "Sc", "Pt", "Sc", "Pt", "Pt", "Pt", "Sc", "Sc", "Sc", "Sc", "Sc", "Sc", "Pt", "Pt", "Pt", "Pt", "Sc", "Sc", "Sc", "Sc", "Sc", "Sc", "Sc", "Sc", "Pt", "Pt", "Pt", "Pt", "Sc", "Sc", "Sc", "Sc", "Sc", "Sc", "Sc", "Sc", "Pt", "Pt", "Pt", "Pt", "Sc", "Sc", "Sc", "Sc", "Sc", "Sc", "Sc", "Sc", "Pt", "Pt", "Pt", "Pt", "Sc", "Sc", "Sc", "Sc", "Sc", "Sc", "Sc", "Sc", "Pt", "Pt", "Pt", "Pt", "Sc", "Sc", "Sc", "Sc", "Sc", "Sc", "Sc", "Sc", "Pt", "Pt", "Pt", "Pt", "Sc", "Sc", "Sc", "Sc"], "cartesian_positions_angstrom": [[3.386, 6.8, -15.828], [3.6, 0.417, -15.861], [7.658, 0.376, -15.792], [3.514, 10.802, -15.74], [7.761, 4.248, -15.704], [3.521, 4.216, -15.728], [7.961, 6.916, -15.6], [7.913, 10.701, -15.386], [1.225, 2.583, -15.117], [1.567, 9.205, -14.99], [5.569, 9.009, -14.876], [5.664, 2.567, -14.711], [1.271, 5.26, -14.349], [5.647, 11.903, -14.326], [5.667, 5.538, -14.12], [1.181, 12.429, -13.772], [7.978, 8.785, -13.517], [3.058, 1.526, -13.511], [8.0, 1.514, -13.362], [3.618, 7.785, -13.331], [3.638, 10.435, -12.866], [3.255, 4.117, -12.833], [8.004, 4.18, -12.604], [1.323, 7.142, -12.202], [6.844, 10.825, -12.081], [4.063, 0.066, -11.575], [6.879, 6.757, -11.556], [5.834, 2.387, -11.368], [1.185, 10.898, -11.212], [1.397, 4.737, -10.878], [6.365, 12.875, -10.14], [2.947, 2.71, -10.071], [6.335, 8.91, -10.135], [1.909, 8.63, -10.026], [6.545, 4.506, -9.948], [2.125, 0.176, -9.757], [4.182, 8.62, -8.607], [8.429, 8.668, -8.464], [0.074, 4.426, -8.471], [8.453, 0.061, -8.356], [4.46, 4.29, -8.277], [4.367, 12.809, -8.26], [4.364, 2.072, -6.823], [4.297, 6.519, -6.939], [4.308, 10.636, -6.865], [0.009, 2.254, -6.928], [-0.002, 6.533, -6.897], [-0.038, 10.817, -6.909], [6.478, 10.797, -5.344], [6.478, 2.16, -5.344], [6.478, 6.478, -5.344], [2.16, 10.797, -5.344], [2.16, 2.16, -5.344], [2.16, 6.478, -5.344], [6.478, 0.0, -3.818], [6.478, 4.319, -3.818], [6.478, 8.638, -3.818], [2.16, 0.0, -3.818], [2.16, 4.319, -3.818], [2.16, 8.638, -3.818], [0.0, 8.638, -2.29], [0.0, 0.0, -2.29], [0.0, 4.319, -2.29], [4.319, 8.638, -2.29], [4.319, 0.0, -2.29], [4.319, 4.319, -2.29], [0.0, 10.797, -0.764], [0.0, 2.16, -0.764], [0.0, 6.478, -0.764], [4.319, 10.797, -0.764], [4.319, 2.16, -0.764], [4.319, 6.478, -0.764], [2.16, 6.478, 0.764], [2.16, 10.797, 0.764], [2.16, 2.16, 0.764], [6.478, 6.478, 0.764], [6.478, 10.797, 0.764], [6.478, 2.16, 0.764], [2.16, 8.638, 2.29], [2.16, 0.0, 2.29], [2.16, 4.319, 2.29], [6.478, 8.638, 2.29], [6.478, 0.0, 2.29], [6.478, 4.319, 2.29], [4.319, 4.319, 3.818], [4.319, 8.638, 3.818], [4.319, 0.0, 3.818], [0.0, 4.319, 3.818], [0.0, 8.638, 3.818], [0.0, 0.0, 3.818], [4.319, 6.478, 5.344], [4.319, 10.797, 5.344], [4.319, 2.16, 5.344], [0.0, 6.478, 5.344], [0.0, 10.797, 5.344], [0.0, 2.16, 5.344], [6.478, 2.166, 6.84], [6.485, 6.424, 6.85], [6.485, 10.892, 6.854], [2.159, 2.062, 6.869], [2.165, 6.395, 6.839], [2.141, 10.936, 6.923], [6.523, 0.077, 8.428], [1.641, 0.083, 8.538], [6.625, 8.668, 8.361], [2.254, 4.252, 8.417], [2.26, 8.581, 8.393], [6.506, 4.287, 8.476], [4.036, 0.047, 9.404], [0.056, 7.645, 9.711], [4.544, 7.815, 9.769], [0.156, 4.053, 10.032], [4.323, 4.407, 10.144], [6.755, 5.766, 10.788], [4.452, 10.696, 10.844], [0.209, 10.988, 10.954], [6.607, 12.56, 11.028], [2.194, 9.336, 11.063], [6.761, 9.351, 11.363], [0.415, 1.594, 11.668], [4.574, 1.534, 11.875], [0.101, 6.459, 12.413], [4.744, 6.452, 12.472], [6.562, 3.668, 12.691], [2.72, 3.627, 12.772], [3.984, 11.762, 13.296], [2.41, 7.772, 13.286], [6.803, 0.995, 13.377], [0.506, 11.906, 13.467], [2.445, 0.991, 13.484], [6.532, 11.286, 13.548], [6.8, 7.924, 13.614], [0.298, 4.518, 14.186], [4.624, 4.676, 14.397], [0.267, 1.87, 14.882], [4.648, 1.892, 14.86], [4.53, 8.533, 15.014], [0.405, 8.594, 15.026], [2.427, 6.049, 15.418], [2.481, 10.252, 15.402], [6.807, 6.076, 15.539], [2.436, 3.343, 15.694], [6.802, 3.379, 15.725], [6.807, 10.036, 15.781], [6.772, 12.718, 15.866], [2.453, 12.792, 15.918], [0.314, 4.239, 17.118], [0.346, 10.731, 17.22], [4.606, 4.169, 17.12], [4.579, 10.745, 17.189], [0.279, 0.408, 17.399], [0.333, 6.924, 17.26], [4.635, 0.438, 17.4], [4.588, 6.852, 17.202], [2.439, 2.066, 18.069], [2.492, 8.468, 17.816], [6.798, 2.056, 18.049], [6.755, 8.444, 17.899], [2.467, 11.799, 19.294], [2.462, 5.306, 19.108], [6.776, 11.783, 19.236], [6.778, 5.297, 19.109], [0.301, 3.67, 19.83], [0.302, 10.156, 19.903], [4.615, 3.672, 19.842], [4.616, 10.151, 19.88], [0.296, 1.009, 20.088], [0.313, 7.487, 19.95], [4.622, 1.016, 20.08], [4.608, 7.479, 19.935], [2.455, 3.03, 21.369], [2.467, 9.425, 21.355], [6.78, 3.01, 21.36], [6.772, 9.434, 21.35], [2.46, 0.35, 21.562], [2.46, 6.763, 21.436], [6.774, 0.325, 21.539], [6.775, 6.775, 21.416], [0.287, 5.182, 22.146], [0.303, 11.627, 22.214], [4.63, 5.183, 22.142], [4.619, 11.628, 22.221], [0.302, 1.912, 23.414], [0.307, 8.405, 23.357], [4.622, 1.912, 23.392], [4.618, 8.407, 23.383], [2.45, 3.531, 24.088], [2.475, 10.021, 24.086], [6.783, 3.563, 24.056], [6.767, 10.007, 24.088], [2.46, 12.685, 24.257], [2.46, 6.208, 24.167], [6.78, 12.668, 24.248], [6.773, 6.232, 24.175], [0.304, 4.263, 25.54], [0.303, 10.687, 25.558], [4.609, 4.239, 25.508], [4.631, 10.709, 25.631], [0.294, 0.404, 25.74], [0.296, 6.923, 25.648], [4.623, 0.416, 25.717], [4.616, 6.897, 25.681], [2.459, 2.043, 26.429], [2.486, 8.516, 26.375], [6.789, 2.078, 26.338], [6.751, 8.537, 26.398], [2.482, 11.749, 27.639], [2.444, 5.266, 27.584], [6.801, 11.719, 27.719], [6.767, 5.257, 27.588], [0.263, 3.592, 28.218], [0.306, 10.16, 28.226], [4.626, 3.646, 28.153], [4.643, 10.108, 28.336], [0.236, 0.981, 28.478], [0.269, 7.461, 28.316], [4.712, 0.912, 28.41], [4.634, 7.417, 28.426]]}, "structure_relaxed_in_r2scan": {"lattice_angstrom": [[8.638, 0.0, 0.0], [0.0, 12.957, 0.0], [-1.026, 2.592, 45.746]], "species": ["Sc", "Sc", "Sc", "Pt", "Pt", "Pt", "Sc", "Pt", "Sc", "Sc", "Sc", "Sc", "As", "As", "In", "Sc", "As", "As", "As", "As", "In", "Sc", "Sc", "Sc", "Sc", "Sc", "In", "In", "In", "As", "As", "In", "As", "As", "As", "As", "In", "In", "In", "In", "In", "In", "As", "As", "As", "As", "As", "As", "In", "In", "In", "In", "In", "In", "As", "As", "As", "As", "As", "As", "In", "In", "In", "In", "In", "In", "As", "As", "As", "As", "As", "As", "In", "In", "In", "In", "In", "In", "As", "As", "As", "As", "As", "As", "In", "In", "In", "In", "In", "In", "As", "As", "As", "As", "As", "As", "In", "In", "In", "In", "In", "In", "As", "As", "As", "As", "As", "As", "In", "In", "In", "In", "In", "Pt", "As", "As", "Sc", "Sc", "Sc", "In", "As", "Sc", "Sc", "Sc", "Sc", "Sc", "As", "Pt", "Sc", "Pt", "As", "As", "As", "Pt", "Sc", "Sc", "Sc", "Sc", "Sc", "Pt", "Sc", "Pt", "Pt", "Pt", "Sc", "Sc", "Sc", "Sc", "Sc", "Sc", "Pt", "Pt", "Pt", "Pt", "Sc", "Sc", "Sc", "Sc", "Sc", "Sc", "Sc", "Sc", "Pt", "Pt", "Pt", "Pt", "Sc", "Sc", "Sc", "Sc", "Sc", "Sc", "Sc", "Sc", "Pt", "Pt", "Pt", "Pt", "Sc", "Sc", "Sc", "Sc", "Sc", "Sc", "Sc", "Sc", "Pt", "Pt", "Pt", "Pt", "Sc", "Sc", "Sc", "Sc", "Sc", "Sc", "Sc", "Sc", "Pt", "Pt", "Pt", "Pt", "Sc", "Sc", "Sc", "Sc", "Sc", "Sc", "Sc", "Sc", "Pt", "Pt", "Pt", "Pt", "Sc", "Sc", "Sc", "Sc"], "cartesian_positions_angstrom": [[3.386, 6.811, -15.902], [3.551, 0.424, -15.932], [7.652, 0.392, -15.865], [3.477, 10.794, -15.72], [7.71, 4.209, -15.656], [3.507, 4.211, -15.748], [7.925, 6.891, -15.642], [7.867, 10.679, -15.507], [1.253, 2.581, -15.174], [1.54, 9.161, -15.05], [5.511, 8.978, -14.907], [5.598, 2.596, -14.782], [1.239, 5.246, -14.358], [5.641, 11.856, -14.339], [5.616, 5.562, -14.104], [1.165, 12.425, -13.82], [7.96, 8.811, -13.56], [3.022, 1.489, -13.527], [7.965, 1.576, -13.479], [3.538, 7.799, -13.37], [3.576, 10.422, -12.851], [3.226, 4.087, -12.842], [7.95, 4.204, -12.61], [1.273, 7.149, -12.218], [6.81, 10.839, -12.109], [4.049, 0.078, -11.588], [6.84, 6.724, -11.553], [5.745, 2.471, -11.4], [1.159, 10.912, -11.215], [1.343, 4.769, -10.933], [6.354, 12.929, -10.164], [2.887, 2.738, -10.106], [6.332, 8.899, -10.14], [1.911, 8.649, -10.021], [6.501, 4.498, -9.9], [2.118, 0.177, -9.753], [4.183, 8.632, -8.615], [8.431, 8.666, -8.465], [0.083, 4.425, -8.515], [8.446, 0.082, -8.373], [4.314, 4.31, -8.314], [4.361, 12.87, -8.268], [4.373, 2.11, -6.794], [4.299, 6.536, -6.918], [4.31, 10.671, -6.874], [0.005, 2.267, -6.913], [-0.004, 6.525, -6.891], [-0.042, 10.829, -6.907], [6.478, 10.797, -5.344], [6.478, 2.16, -5.344], [6.478, 6.478, -5.344], [2.16, 10.797, -5.344], [2.16, 2.16, -5.344], [2.16, 6.478, -5.344], [6.478, 0.0, -3.818], [6.478, 4.319, -3.818], [6.478, 8.638, -3.818], [2.16, 0.0, -3.818], [2.16, 4.319, -3.818], [2.16, 8.638, -3.818], [0.0, 8.638, -2.29], [0.0, 0.0, -2.29], [0.0, 4.319, -2.29], [4.319, 8.638, -2.29], [4.319, 0.0, -2.29], [4.319, 4.319, -2.29], [0.0, 10.797, -0.764], [0.0, 2.16, -0.764], [0.0, 6.478, -0.764], [4.319, 10.797, -0.764], [4.319, 2.16, -0.764], [4.319, 6.478, -0.764], [2.16, 6.478, 0.764], [2.16, 10.797, 0.764], [2.16, 2.16, 0.764], [6.478, 6.478, 0.764], [6.478, 10.797, 0.764], [6.478, 2.16, 0.764], [2.16, 8.638, 2.29], [2.16, 0.0, 2.29], [2.16, 4.319, 2.29], [6.478, 8.638, 2.29], [6.478, 0.0, 2.29], [6.478, 4.319, 2.29], [4.319, 4.319, 3.818], [4.319, 8.638, 3.818], [4.319, 0.0, 3.818], [0.0, 4.319, 3.818], [0.0, 8.638, 3.818], [0.0, 0.0, 3.818], [4.319, 6.478, 5.344], [4.319, 10.797, 5.344], [4.319, 2.16, 5.344], [0.0, 6.478, 5.344], [0.0, 10.797, 5.344], [0.0, 2.16, 5.344], [6.476, 2.149, 6.859], [6.482, 6.376, 6.866], [6.484, 10.861, 6.869], [2.163, 2.042, 6.865], [2.168, 6.401, 6.854], [2.147, 10.919, 6.93], [6.519, 0.049, 8.431], [1.633, 0.061, 8.516], [6.642, 8.634, 8.345], [2.221, 4.237, 8.358], [2.268, 8.596, 8.39], [6.494, 4.267, 8.48], [4.013, 0.008, 9.448], [0.086, 7.603, 9.704], [4.533, 7.854, 9.75], [0.213, 4.049, 10.091], [4.231, 4.449, 10.126], [6.705, 5.655, 10.76], [4.449, 10.694, 10.906], [0.242, 10.995, 10.896], [6.614, 12.594, 11.05], [2.18, 9.31, 11.155], [6.811, 9.35, 11.343], [0.422, 1.628, 11.707], [4.598, 1.546, 11.929], [-0.002, 6.431, 12.398], [4.772, 6.447, 12.418], [6.49, 3.648, 12.654], [2.738, 3.688, 12.782], [4.092, 11.856, 13.362], [2.369, 7.564, 13.215], [6.813, 0.999, 13.455], [0.614, 11.93, 13.41], [2.446, 1.025, 13.508], [6.652, 11.311, 13.508], [6.765, 7.984, 13.636], [0.249, 4.502, 14.177], [4.638, 4.714, 14.383], [0.289, 1.879, 14.927], [4.624, 1.927, 14.954], [4.398, 8.558, 14.952], [0.464, 8.631, 14.953], [2.4, 6.06, 15.506], [2.445, 10.334, 15.435], [6.793, 6.116, 15.563], [2.433, 3.388, 15.743], [6.789, 3.401, 15.745], [6.764, 10.025, 15.702], [6.764, 12.724, 15.894], [2.454, 12.842, 15.961], [0.292, 4.247, 17.146], [0.304, 10.738, 17.179], [4.594, 4.249, 17.131], [4.581, 10.727, 17.154], [0.256, 0.374, 17.482], [0.313, 6.928, 17.271], [4.636, 0.369, 17.503], [4.548, 6.904, 17.198], [2.455, 2.085, 18.1], [2.447, 8.5, 17.845], [6.758, 2.056, 18.055], [6.748, 8.448, 17.877], [2.45, 11.799, 19.313], [2.44, 5.297, 19.177], [6.762, 11.793, 19.288], [6.763, 5.298, 19.186], [0.285, 3.627, 19.818], [0.294, 10.108, 19.847], [4.6, 3.625, 19.824], [4.605, 10.131, 19.837], [0.283, 0.983, 20.164], [0.292, 7.453, 20.01], [4.61, 0.98, 20.167], [4.592, 7.465, 19.964], [2.442, 2.996, 21.382], [2.456, 9.421, 21.33], [6.766, 2.994, 21.371], [6.758, 9.416, 21.332], [2.447, 0.336, 21.676], [2.449, 6.787, 21.556], [6.771, 0.331, 21.673], [6.755, 6.787, 21.543], [0.28, 5.168, 22.182], [0.288, 11.594, 22.239], [4.606, 5.171, 22.168], [4.61, 11.6, 22.249], [0.281, 1.895, 23.525], [0.293, 8.387, 23.434], [4.606, 1.889, 23.486], [4.603, 8.39, 23.484], [2.431, 3.541, 24.092], [2.466, 10.04, 24.072], [6.771, 3.554, 24.082], [6.753, 10.032, 24.069], [2.448, 12.676, 24.378], [2.446, 6.2, 24.295], [6.766, 12.665, 24.379], [6.758, 6.218, 24.297], [0.283, 4.25, 25.616], [0.29, 10.654, 25.606], [4.598, 4.197, 25.555], [4.615, 10.685, 25.694], [0.277, 0.348, 25.932], [0.282, 6.902, 25.793], [4.608, 0.374, 25.89], [4.607, 6.839, 25.866], [2.432, 2.045, 26.49], [2.461, 8.516, 26.449], [6.772, 2.072, 26.438], [6.745, 8.543, 26.458], [2.455, 11.792, 27.752], [2.44, 5.308, 27.673], [6.796, 11.738, 27.824], [6.74, 5.284, 27.682], [0.245, 3.642, 28.316], [0.291, 10.131, 28.288], [4.61, 3.645, 28.226], [4.648, 10.121, 28.441], [0.241, 1.036, 28.64], [0.253, 7.467, 28.466], [4.658, 0.954, 28.55], [4.634, 7.465, 28.587]]}}], "notes_on_the_results": {"notes": ["in cells 1 and 2 the two interfaces together are rich in the semiconductor's anions, as the search could choose among a face's endings and add atoms; a real contact with fewer to draw on could have another barrier", "the chemical potentials given are in the middle of the range that the two crystals allow; the search could add or remove atoms at those, as if from a reservoir, and the interface energy includes what that gained; had the two crystals been their only source, with pure elements left over, the same cells would give about 0.1 J/m², or less if those elements reacted in turn", "at electron barriers under 0.11 eV the Fermi level is inside r²SCAN's own conduction band, whose electrons may hold the barrier up", "in all of its cells the two crystals have mixed, so the interface isn't abrupt: the barrier there is that of the mixed layer found, and not of the contact's own crystal and face, and the interface energy includes the heat of that reaction, as far as this thin cell and short search let it go"]}, "run_times": ["structure search with the learned potential PET-MAD, 2 runs (125 to 218 atoms): 615 to 1,146 s each on 16 vCPUs (AMD EPYC).", "r²SCAN relaxation in our DFT code (125 atoms): 254 s on 16 vCPUs (AMD EPYC).", "r²SCAN single point in our DFT code (125 atoms): 233 s on 60 vCPUs (AMD EPYC).", "r²SCAN relaxation in our DFT code (218 atoms): 460 s on 60 vCPUs (AMD EPYC).", "r²SCAN single point in our DFT code (218 atoms): 193 s on 60 vCPUs (AMD EPYC)."]}